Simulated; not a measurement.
{"formula": "Fe3Ir4", "space_group": "I4/mmm", "property": "magnetic ground state among collinear orders", "method": {"name": "r²SCAN", "program": "dft", "known_error": "On metals of V to Ni other than oxides and halides in our tests, it told rightly whether a magnet has a net moment or is an antiferromagnet in 82 of 96, made strong magnets' net moments 14% too large on average, and gave moments to 13 of 22 that have no magnetic order. Its competing phases and elements may have used any of our builds. Put on one zero, their energies agreed within 0.13 meV per atom in nine of ten, but about one magnetic run in fifty ended in another state."}, "notes": ["The moments are spins alone, and a site's is that within a sphere whose radius is about 0.4 of its atom's shortest bond.", "A label such as Fe1 counts that element's sites, in the structure's order.", "The values with spin–orbit coupling rest on a further run, with no atom moved and the spins started along c. All the others leave it out.", "The polarisation is averaged over about 0.1 eV.", "Moments that are too large can reverse the polarisation's sign, as they do in iron.", "r²SCAN puts the magnetic metals Cr, Fe and Co too low in energy beside many of their compounds, so one that has been made can seem unstable, most of all where that element is among its competing phases.", "In our tests r²SCAN made most magnetic metals' net moments too large, a few by over half. A weak moment can be several times too large, and even a large one may not be real."], "caution": "Some of these results are doubtful; see the notes after them.", "values": {"magnetic_order": "ferrimagnetic", "kind_of_order_is_decided_in_this_method": false, "net_moment_μB_per_formula_unit": 2.8, "magnetisation_T": 0.35, "site_moments_μB": {"Fe1": -3.16, "Fe2": 2.97, "Ir1": 0.41, "Ir2": -0.37}, "spin_polarisation_at_fermi_level_percent": 8, "with_spin_orbit": {"sizes_of_spin_moments_μB": {"Fe": {"from": 2.97, "to": 3.14}, "Ir": 0.37}, "net_spin_moment_μB_per_formula_unit": 2.85}, "without_it_on_the_same_k_points": {"sizes_of_spin_moments_μB": {"Fe": {"from": 2.98, "to": 3.16}, "Ir": 0.39}, "net_spin_moment_μB_per_formula_unit": 2.84}, "list_of_orders": [{"order": "parallel spins", "energy_meV_per_magnetic_atom": 0}, {"order": "the ground state's order (spins opposed in none of the Fe2–Fe2 pairs at 2.52 Å, all of the Fe1–Fe2 pairs at 5.75 Å and all at 7.01 Å)", "energy_meV_per_magnetic_atom": 7.9}, {"order": "spins opposed in 1/4 of the Fe2–Fe2 pairs at 2.52 Å, 1/4 of the Fe1–Fe2 pairs at 5.75 Å and none at 7.01 Å", "energy_meV_per_magnetic_atom": 12.9}, {"order": "spins opposed in all of the Fe2–Fe2 pairs at 2.52 Å, none of the Fe1–Fe2 pairs at 5.75 Å and all at 7.01 Å", "energy_meV_per_magnetic_atom": 198}]}, "structure": {"cell": {"a": 2.771, "c": 24.396}, "sites": [["Fe", "2a", 0, 0, 0], ["Fe", "4e", 0, 0, 0.2813], ["Ir", "4e", 0, 0, 0.1507], ["Ir", "4e", 0, 0, 0.4283]], "relaxed_in": "r²SCAN", "starting_structure": "a calculated one from the Alexandria database"}, "ground_state": {"method": "r²SCAN", "program": "dft", "energy_above_hull_meV_per_atom": 140}, "notes_on_the_results": {"notes": ["By their coarse meshes of k-points, the list's energies can be several meV off.", "The magnetic order is undecided, since the lowest states are too close to rank with confidence. One of them has opposed spins and no net moment, and the values are for another. Spins are parallel out to 5.54 Å, and opposed in all of the Fe1–Fe2 pairs at 5.68 Å and in none of the Fe2–Fe2 pairs at 6.07 Å.", "This is the lowest state found from 12 collinear starts. The list's distances and energies, per Fe, are from rougher runs with fewer k-points, on the structure relaxed from parallel spins. With the two compared states relaxed and with the full k-points, this state lies 0.2 meV per Fe below parallel spins. The list leaves out further states, from +39 up."]}}